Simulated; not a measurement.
{"film": "amorphous In–Ga–Zn oxide (In:Ga:Zn = 10:1:1)", "defect": "an oxygen vacancy", "series": "Oxygen vacancies in amorphous In–Ga–Zn oxide (In:Ga:Zn = 10:1:1), from site to site", "method": "Plane-wave PAW DFT in our DFT code, at the one k-point (¼, ¼, ¼) and at the film's own fixed lattice. r²SCAN found the structures, with the middle of a smooth cutoff at 330 eV in the searches and then at 540 eV. HSE06, DD-PBE0 and HISS are single points at those structures, at 510 eV. DD-PBE0 has 1/ε∞ = 0.25 of exact exchange, by the film's calculated ε∞, and HISS is a double range-separated hybrid. An even number of electrons was relaxed without spin, and then tested for a lower magnetic state in r²SCAN, but in the hybrids only at saddles with a narrow gap. \"HSE06, relaxed\" is no single point, but has each structure converged again in HSE06. At each charge DFT relaxed starting structures about the site, and for a full shell that stayed there a learned potential proposed more. The lowest form at the site was taken, which needn't be the lowest in the cell. Where hops were searched, it then settled, step by step, into any lower minimum that it reaches with its electrons kept, either over less than 0.2 eV or, if that minimum is no hop away, by a way no higher than its lowest hop. Values are for the settled form unless they say otherwise. A vacancy lies at that O site of the perfect film which is left over when all O are matched to those by the least movement, so it can move while trapped electrons stay on some of the same metals. An ionised one often settles at another site, and its main level then includes that move. Annealing, which wasn't done, would let an ionised one find lower sites and the glass close up further about it, and so raise its levels. A formation energy has the Fermi level at the conduction edge, counts O from ½O₂ and H from ½H₂ at rest, and has Kumagai and Oba's correction for a charge's images. A level (q/q′) is the Fermi level at which those charges tie. Levels are counted from the same method's conduction edge in the perfect cell, with its atoms at rest, so a negative one is in the gap and a positive one in the band. That edge is at Γ, from a 2×2×2 mesh. Electrons that spread over more than a quarter of the atoms are the band's, and give no value. Atoms' shares and charges, lengths and harmonic wavenumbers are r²SCAN's. A free energy adds the ideal gas and three modes for each atom that comes or goes, and no other change in the film's vibrations or edges. To see whether the glass itself had relaxed, each full shell's form was undone, with any missing O put back in the best of up to 25 holes. A form one hop away wasn't, and may include such a gain. It's the end of one of the lowest few hops, and others may end lower. In, Ga and Zn count as bonded to O within 2.65, 2.35 and 2.5 Å, and to H within 2.45, 2.2 and 2.25. A bond to O is broken or made if it passes that by 0.15 Å on both sides. Coordinates are in Å from the O, the vacant site, the H or the middle of two H.", "film's_making": "The film is modelled by 7 cubic, periodic and stoichiometric cells of 177 atoms, with no surface and no hydrogen of their own. A learned potential cooled each from a melt, at 30 K/ps from 1,900 to 700 K, at no pressure. Most compositions were cooled more slowly, but those like this one then tend to crystallise. 1 more of this film's cells was dropped for beginning to crystallise. r²SCAN relaxed the cells to zero pressure, though a cube keeps a shear stress of about 1 GPa, and aged them: it put a vacancy (neutral, and +2) or a proton at each O, or a hydride beside each metal atom, relaxed, undid that and relaxed again, and kept any form that was over 0.04 eV lower with no O–O or metal–metal bond. A wider search can still find lower ones. A sputtered or ALD film isn't made so, and its structure may differ.", "known_errors": "At 34 sites r²SCAN's search was repeated with twice the effort and another seed. Of their 60 forms, 49 kept their energy within 0.05 eV. Seven came out lower, by up to 0.4 eV (about 30% of r²SCAN's gap), and four higher, by up to 0.75. Forms in five compositions were relaxed again in cells eight times as large, in r²SCAN at the lower cutoff and with no new search. Some bare vacancies then gave their electrons to the band, and fell by 0.4 to 1.5 eV (30% of r²SCAN's gap or more), so the small cell can hold forms that a film wouldn't. They were all three neutral ones whose filled level lay within 0.3 eV of the conduction edge, three of 13 from there to 0.7, and seven of nine at +1 within 0.6, but none of 13 deeper forms. With electrons kept at the defect, 39 levels moved by 0.05 eV (root mean square; 4% of that gap), and 81 formation energies by 0.06, but 20 others, in which more than five atoms move over 0.5 Å, by 0.18 (15%). At the same structures, 16 r²SCAN levels differed in VASP by 0.04 eV, and 40 formation energies by 0.07 (root mean squares; 3 and 5% of the gap). From each method's conduction edge, 29 levels lay on average 0.57 eV higher in r²SCAN than in the RPA with G₀W₀'s edge, and 0.40 higher in HSE06 (19 and 14% of G₀W₀'s gap). DD-PBE0's and HISS's differed from the RPA's by 2 and 5% of it (root mean squares), though their gaps are 17% wider. Where the ionised vacancy barely stays at its site, how far it settles depends on the search. ", "lab_check": "We found no measured thermodynamic level or formation energy of this defect in an amorphous film, so those and their trends with composition are unchecked. In crystalline ZnO, each method makes the vacancy deep, with no stable +1 charge, as is observed. Its filled level's depth there was 32% (1.0 eV) less than its absorption peak's energy in HSE06, which misses our bar of 0.8 eV, and 9 to 11% less in DD-PBE0 and HISS. With no bar set, 53 neutral vacancies' filled levels in amorphous InGaZnO₄ were compared with the mean optical depths of states in two sorts of transistor, which were put down to vacancies only by comparison with DFT. On average HSE06's were 17 and 31% too shallow, DD-PBE0's 36 and 13% too deep, and HISS's within 15%. HSE06's gap of amorphous InGaZnO₄ is 21% under measured ones, and DD-PBE0's and HISS's are 8 to 9% over.", "cell": {"atoms": "In60 Ga6 Zn6 O105", "side_Å": 13.34, "film's_density_g/cm³": 6.57}, "site": "cell 1, site 130 (In3), an O that was chosen at random, apart from its cell's others", "that_O_in_the_perfect_film": {"its_metals_(and_how_many_O_each_has)": "In at 2.09 Å (5 O), In at 2.15 Å (5 O), In at 2.18 Å (6 O)", "Bader_charge_e": -1.28, "electron's_potential_energy_over_the_mean_at_O_eV": 0.04, "atoms_within_3.5_Å_xyz": "O 0.00 0.00 0.00; In 2.04 -0.12 -0.44; In -0.79 -1.90 0.63; In -0.28 2.16 -0.07; O 1.67 2.01 -0.94; In -1.88 -0.08 -2.14; O -2.50 -1.36 -0.49; O -0.15 -1.01 -2.74; O 2.35 -1.34 1.37; O -1.31 1.99 -2.10; O -0.67 -1.67 2.68; Zn 0.62 -2.56 -1.89; O -2.29 2.24 0.51; Zn 1.19 -0.96 2.93; O 0.58 -3.40 -0.15"}, "cell's_gap_eV": {"r²SCAN": 1.03, "HSE06": 2.08, "DD-PBE0": 2.76, "HISS": 2.98, "HSE06, relaxed": 2.15}, "calculated_static_permittivity_in_the_correction": 14.6, "charges": [{"charge": "+2", "starting_structures": "22, of which 22 went to another place or bonding", "has_settled_at_another_O_site": {"its_metals_(and_how_many_O_each_has)": "Zn at 1.93 Å (4 O), In at 2.05 Å (5 O), In at 2.08 Å (6 O)", "Bader_charge_e": -1.25, "electron's_potential_energy_over_the_mean_at_O_eV": 0.34}, "from_the_chosen_site_Å": 2.92, "film's_change": {"furthest_move": "O by 1.66 Å", "move_over_0.5_Å": "2 O", "bonds_broken": "2 In–O and 1 Zn–O", "bonds_made": "2 In–O"}, "atoms_within_3.5_Å_xyz": "O 0.13 0.24 1.62; Zn 0.82 -1.53 0.86; In -1.82 0.95 0.84; In 0.53 -0.70 -2.16; O 0.84 -2.37 -0.80; O -1.99 -2.08 0.22; O -2.69 0.68 -1.10; O 2.71 -0.99 1.14; In 2.20 0.84 2.12; O -0.22 1.21 -2.93; O -1.10 2.97 0.65; O 2.58 -0.37 -2.05; O 1.70 2.62 -1.12; O -2.43 -0.38 2.39; O -1.20 -2.08 -2.49", "formation_energy_eV": {"r²SCAN": 2.53, "HSE06": 2.58, "DD-PBE0": 3.21, "HISS": 3.63, "HSE06, relaxed": 2.65}, "of_which_the_images'_correction_in_r²SCAN_eV": 0.36, "formation_energy_at_the_chosen_site,_before_it_settles_eV": {"r²SCAN": 2.94, "HSE06": 2.96, "DD-PBE0": 3.58, "HISS": 3.99, "HSE06, relaxed": 3.03}}, {"charge": "+1", "starting_structures": "3, of which 3 gave electrons to the conduction band", "no_form": "r²SCAN found none here, and the hybrids weren't tried."}, {"charge": "0", "starting_structures": "34, of which 10 gave electrons to the conduction band", "trapped_electrons": {"of_the_highest_filled_level": "In with 4 O has 18% (and gains 0.57 e), In with 4 O has 12% (and gains 0.38 e)", "closest_of_those_metals": "In–In at 3.21 Å, against 3.51 in the perfect film"}, "film's_change": {"furthest_move": "O by 0.21 Å"}, "atoms_within_3.5_Å_xyz": "In 1.91 -0.23 -0.37; In -0.66 -1.90 0.57; In -0.32 2.31 -0.10; O 1.57 1.97 -0.92; O -2.39 -1.24 -0.47; O -0.15 -0.96 -2.70; In -1.94 -0.07 -2.22; O -2.27 2.02 0.47; O 2.37 -1.41 1.45; O -0.67 -1.66 2.64; O -1.33 2.01 -2.11; Zn 0.64 -2.54 -1.87; Zn 1.19 -0.99 2.97", "trapped_electrons'_Kohn–Sham_level_eV": {"r²SCAN": -0.21, "HSE06": -0.6, "DD-PBE0": -1.22, "HISS": -0.97, "HSE06, relaxed": -0.67}, "formation_energy_eV": {"r²SCAN": 3.56, "HSE06": 3.35, "DD-PBE0": 3.38, "HISS": 3.85, "HSE06, relaxed": 3.34}}], "level_(+2/0)_from_the_conduction_edge_eV": {"r²SCAN": 0.52, "HSE06": 0.38, "DD-PBE0": 0.09, "HISS": 0.11, "HSE06, relaxed": 0.34}, "stable_charge_at_the_conduction_edge,_before_any_hop": {"r²SCAN": "+2", "HSE06": "+2", "DD-PBE0": "+2", "HISS": "+2", "HSE06, relaxed": "+2"}, "those_methods_agree_on_it": true, "levels_with_every_charge_at_the_chosen_site_eV": {"(+2/0)": {"r²SCAN": 0.31, "HSE06": 0.2, "DD-PBE0": -0.1, "HISS": -0.07, "HSE06, relaxed": 0.16}}, "notes": ["At charge 0, in r²SCAN, the highest filled level lies over the conduction edge or within 0.3 eV of it, so in a larger cell the band may take its electrons.", "At charge 0, r²SCAN's search found a way under 0.2 eV high on which it gives electrons to the conduction band."], "note_on_the_runs": "A run of rough relaxations has up to four, with the time of all and the steps of the longest.", "run_times": ["rough r²SCAN relaxations of a search, in our DFT code, 28 runs (176 to 177 atoms): 57 to 727 s each on 8 vCPUs (AMD EPYC, Intel Xeon).", "relaxations with a learned potential, and not DFT (176 atoms): 8 s on one shared H100.", "r²SCAN relaxation and single point, in our DFT code, 3 runs (176 atoms): 220 to 280 s each on 8 vCPUs (AMD EPYC, AMD EPYC 9755).", "single points in HSE06, DD-PBE0, HISS, with the search for lower states, in our DFT code (176 atoms): 68 s on one H100.", "HSE06 relaxation and single point, in our DFT code (176 atoms): 25 s on one H100.", "single points in HSE06, DD-PBE0, HISS, with the search for lower states, in our DFT code, 3 runs (176 to 177 atoms): 40 to 48 s each on one H200.", "HSE06 relaxation and single point, in our DFT code, 3 runs (176 to 177 atoms): 21 to 27 s each on one H200.", "the molecule O₂ in each method, in our DFT code (2 atoms): 82 s on one H200.", "r²SCAN force constants by finite differences, in our DFT code (177 atoms): 342 s on 8 vCPUs (AMD EPYC).", "r²SCAN relaxation and single point, in our DFT code (177 atoms): 14 s on one H200.", "single points in r²SCAN, HSE06, DD-PBE0, HISS, with the search for lower states, in our DFT code (177 atoms): 138 s on one H200.", "single points in HSE06, with the search for lower states, in our DFT code (177 atoms): 45 s on one H200."]}